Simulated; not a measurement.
{"formula": "CaAuAl4", "space_group": "Cmcm", "property": "plasma frequency and Fermi velocity", "method": {"name": "r²SCAN", "program": "The DFT code and BoltzTraP2 26.3.1", "known_error": "In our tests on 28 metals, its plasma frequencies missed the measured ones by 13% in the median and were mostly too high, most of all in the magnets Fe and FeSn, at 1.7 and 2.6 times the measured."}, "notes": ["BoltzTraP2 interpolated the bands from 1122 irreducible k-points. The sums over the Fermi surface are at 300 K, without spin–orbit coupling. The plasma frequency is Drude's, unscreened. All electrons are taken to have one mean free path λ, which isn't calculated. Correlations that make electrons heavier are left out."], "values": {"plasma_frequency_eV": 4.65, "rms_fermi_velocity_1e5_m_per_s": 7.77, "resistivity_times_mean_free_path_1e-16_ohm_m2": 19.2, "lowest_plasma_frequency_eV": 3.13, "highest_plasma_frequency_eV": 5.64, "resistivity_times_mean_free_path_along_best_axis_1e-16_ohm_m2": 14.3, "resistivity_times_mean_free_path_along_worst_axis_1e-16_ohm_m2": 36.5}, "structure": {"cell": {"a": 4.237, "b": 15.651, "c": 6.945}, "sites": [["Ca", "4c", 0, 0.3776, 0.25], ["Au", "4c", 0, 0.7272, 0.25], ["Al", "4a", 0, 0, 0], ["Al", "4c", 0, 0.5658, 0.25], ["Al", "8f", 0, 0.1779, 0.054]], "relaxed_in": "r²SCAN", "starting_structure": "a calculated one from the Alexandria database"}, "ground_state": {"method": "r²SCAN", "program": "dft", "energy_above_hull_meV_per_atom": 56, "magnetic_order": "none"}, "notes_on_the_results": {"notes": ["The plasma frequency is 5.64 eV along a, 4.83 along c and 3.13 along b, with a root mean square of 4.65. On their own k-mesh, these sums have 0.26 states per eV and atom at the Fermi level.", "The resistivity times λ is 14.3 × 10⁻¹⁶ Ω m² along a, 16.9 along c and 36.5 along b, with a harmonic mean of 19.2."]}, "run_times": {"this_property": ["r²SCAN single point with band energies, 7 runs (12 atoms, 216 k-points): from 11 s (bands at 192 k-points) to 19 s (bands at 1,122 k-points) on 16 vCPUs (AMD EPYC), summing to 92 s.", "BoltzTraP2, band interpolation and Boltzmann transport, 4 runs (12 atoms, 7 bands): from 7 s (80 irreducible k-points) to 14 s (1,122 irreducible k-points) on 4 vCPUs (AMD EPYC), summing to 39 s.", "Together these used 27 vCPU-minutes."]}}